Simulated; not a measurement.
{"film": "amorphous In–Ga–Zn oxide (In:Ga:Zn = 3:1:1)", "defect": "one added H", "method": "Plane-wave PAW DFT in VASP 6.6.1, with the potentials In_d, Ga_d_GW, Zn, O and H, at 450 eV, in a periodic amorphous cell of about 72 metal atoms, made self-consistent at the one k-point (¼, ¼, ¼). Each run begins with a rough one in PBEsol, which in a charged cell gives a BRMIX warning, as it starts from neutral atoms. Every run is a single point at a structure that r²SCAN relaxed in our DFT code, in a cell that a learned potential had quenched. A defect's structure is a minimum from a search about one site. It needn't be the lowest there, nor its charge the stable one. The cell has one defect for about 100 O, and a uniform background cancels any charge. Its O are matched to the perfect film's by the least movement, which also names any vacant site, and a distance from the defect is from the nearest of that site and its H. r²SCAN and LAK are meta-GGAs, and HSE06 is a screened hybrid. A quadrupole coupling, as NMR sees it, is C_Q = eQV_zz/h, where V_zz is the largest principal value in size of the electric field gradient at the nucleus, with the atoms at rest and no spin. η is that tensor's asymmetry, from 0 to 1, and near 1 the sign of C_Q means little. Q is 2.85783 for ²H, −25.58 for ¹⁷O, 772 for ¹¹⁵In, 107 for ⁷¹Ga and 122 for ⁶⁷Zn, in mb (Pyykkö, Mol. Phys. 116, 1328, 2018), the last good to 8%. The cores are frozen, so their polarisation is left out. The atoms described are any H, any hydroxyl's O, the nearest metal to any H on metal and, where electrons are trapped, the nearby metal or pair of metals whose spheres gain most s electrons in r²SCAN. Beside an H, those must also match the metals that hold the electrons in our DFT code. If that leaves no O or no metal, the most changed one is added, which is that within 4 Å whose 1s level the defect moves most, up or down. In, Ga and Zn count as bonded to O within 2.65, 2.35 and 2.5 Å, and to H within 2.45, 2.2 and 2.25, and H to O within 1.3.", "film's_making": "The film is modelled by 8 cubic, periodic and stoichiometric cells of 168 atoms, with no surface and no hydrogen of their own. A learned potential cooled each from a melt, at 10 K/ps from 1,900 to 700 K, at no pressure. r²SCAN relaxed the cells to zero pressure, though a cube keeps a shear stress of about 1 GPa, and aged them: it put a vacancy (neutral, and +2) or a proton at each O, or a hydride beside each metal atom, relaxed, undid that and relaxed again, and kept any form that was over 0.04 eV lower with no O–O or metal–metal bond. A wider search can still find lower ones. A sputtered or ALD film isn't made so, and its structure may differ.", "known_errors": "Against PySCF's r²SCAN with all electrons in 11 small molecules, the gradients at In, Ga and Zn were on average 10 to 12% too small with the usual potentials, and 2 to 4% with semicore ones, which free the next s and p shells. With either they were about 4% too small at O, and 3% too large at H. In four cells of amorphous InGaZnO₄, semicore potentials raised In's by 10%, Ga's by 9% and Zn's by 4%. No value here is corrected for that. In five defects' cells with the usual potentials, a cutoff of 600 eV or four k-points moved an element's in r²SCAN by under 1% on average. No larger cell was tried, and no second code has repeated a film.", "lab_check": "Against seven measured couplings of Zn, Ga and O in crystalline oxides and hydroxides, r²SCAN's median miss was 20%, which misses our bar of 15%, LAK's 20% and HSE06's 18%. r²SCAN's were 20 to 26% too small at three Ga, 43% at the one Zn, and up to 17% too large at three O. With semicore potentials, which we tried afterwards, its median miss was 18%. We found none at In or H, or in a film.", "series": "Quadrupole couplings: added H atoms in amorphous In–Ga–Zn oxide (In:Ga:Zn = 3:1:1)", "cell": {"name": "cell 3, site 71", "atoms_with_no_defect": "In42 Ga14 Zn14 O98", "side_Å": 13.0, "film's_density_g/cm³": 6.27}, "charge": "+1", "hydrogen_is": "a hydroxyl", "atoms_within_4_Å_of_the_defect_or_described_below,_by_their_numbers_in_this_cell,_xyz_in_Å": "H 168: 0.00 0.00 0.00; O 144: -0.61 0.19 -0.75; O 138: 1.08 -0.35 1.31; Zn 60: 0.06 -0.81 -2.31; In 23: -0.07 2.27 -1.22; Ga 44: -1.94 -1.64 0.83; O 70: -1.75 -0.27 2.02; O 89: -0.91 -2.60 -0.38; O 97: 1.90 2.14 -0.34; In 8: 2.48 -1.69 0.67; In 40: 0.04 -0.33 3.09; In 38: 2.40 1.36 1.48; O 84: -0.94 2.94 0.56; O 71: 0.93 1.03 -2.84; In 36: -2.30 1.76 1.69; O 165: 3.07 -0.68 -1.25; O 158: -3.37 -1.49 -0.31; O 102: 1.06 1.68 3.20; O 82: -1.83 -1.11 -3.12; In 30: 2.93 1.38 -2.00; O 166: 1.29 -2.08 -3.07; O 128: -2.34 2.46 -2.02", "nuclei": [{"nucleus": "²H of atom 168", "is": "a hydroxyl's H", "neighbours_(and_how_many_O_each_metal_has)": "nearest O at 0.988 and 1.73 Å; its O has Zn at 1.97 Å (4 O), In at 2.20 Å (6 O)", "C_Q_MHz": {"r²SCAN": 0.223, "LAK": 0.222, "HSE06": 0.225}, "η": {"r²SCAN": 0.03, "LAK": 0.02, "HSE06": 0.03}}, {"nucleus": "¹⁷O of atom 144", "is": "a hydroxyl's O", "neighbours_(and_how_many_O_each_metal_has)": "Zn at 1.97 Å (4 O), In at 2.20 Å (6 O); H at 0.988 Å", "from_the_defect_Å": 0.99, "in_the_perfect_film": "Ga at 1.87 Å (4 O), Zn at 1.99 Å (4 O), In at 2.14 Å (6 O), In at 2.54 Å (6 O)", "moved_from_there_Å": 0.56, "in_the_perfect_film_in_r²SCAN": {"C_Q_MHz": -2.64, "η": 0.7}, "C_Q_MHz": {"r²SCAN": -4.83, "LAK": -5.11, "HSE06": -4.89}, "η": {"r²SCAN": 0.61, "LAK": 0.54, "HSE06": 0.62}}, {"nucleus": "⁷¹Ga of atom 44", "is": "the most changed metal within 4 Å", "neighbours": "O at 1.82, 1.83, 1.86 and 1.94 Å; nearest metal In at 2.91 Å", "from_the_defect_Å": 2.67, "in_the_perfect_film": "O at 1.84, 1.87, 1.87 and 1.88 Å; nearest metal In at 2.95 Å", "moved_from_there_Å": 1.02, "in_the_perfect_film_in_r²SCAN": {"C_Q_MHz": -17.5, "η": 0.65}, "C_Q_MHz": {"r²SCAN": -21.0, "LAK": -21.3, "HSE06": -22.1}, "η": {"r²SCAN": 0.81, "LAK": 0.82, "HSE06": 0.79}}], "other_atoms_within_4_Å": {"columns": "the atom (and its neighbours), its distance from the defect in Å, C_Q in MHz in the perfect film in r²SCAN, the same here in r²SCAN, LAK and HSE06, and η here in r²SCAN", "rows": ["O 138 (In3) 1.73 2.96 -2.73 2.54 -2.91 1.00", "Zn 60 (4 O) 2.45 -30.4 -27.4 -27.7 -28.5 0.74", "In 23 (6 O) 2.58 99 132 130 138 0.78", "O 70 (In2Ga) 2.69 4.42 -4.64 -4.45 4.80 0.98", "O 89 (In2Ga) 2.78 -3.15 3.58 3.43 3.67 0.69", "O 97 (In3) 2.88 4.78 4.83 4.41 5.12 0.72", "In 8 (6 O) 3.08 287 272 269 285 0.54", "In 40 (5 O) 3.11 242 283 279 298 0.79", "In 38 (5 O) 3.13 -232 -238 -234 -249 0.92", "O 84 (In3) 3.14 3.96 3.92 3.62 4.18 0.43", "O 71 (In2GaZn) 3.16 -2.75 -2.52 -2.40 -2.66 0.52", "In 36 (6 O) 3.35 86 178 175 186 0.36", "O 165 (In4) 3.39 -1.92 -1.91 -1.85 -2.00 0.63", "O 158 (InGa2) 3.69 4.90 5.14 4.73 5.37 0.51", "O 102 (In3Ga) 3.77 2.82 2.72 2.63 2.82 0.35", "O 82 (In2GaZn) 3.78 -1.98 2.28 2.11 2.39 0.92", "In 30 (6 O) 3.81 83 110 109 115 0.56", "O 166 (In2Zn2) 3.92 2.14 2.20 2.08 2.27 0.70", "O 128 (In4) 3.95 2.75 -1.82 -1.71 -1.92 0.73"]}, "run_times": ["r²SCAN ground state, with core levels and field gradients, in VASP, 2 runs (168 to 169 atoms): 419 to 531 s each on 16 vCPUs (AMD EPYC, Intel Xeon).", "LAK ground state, with core levels and field gradients, in VASP (169 atoms): 1,013 s on 16 vCPUs (AMD EPYC).", "HSE06 ground state, with core levels and field gradients, in VASP (169 atoms): 2,167 s on 16 vCPUs (Intel Xeon)."]}